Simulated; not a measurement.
{"formula": "Cs2LiCuCl4", "space_group": "Fddd", "property": "Bader charges", "method": {"name": "r²SCAN+rVV10, with Bader's analysis of the density", "program": "our DFT code", "known_error": "In our tests on over 100 crystals, our DFT code's and VASP's mean charges of an element differed by 0.01 e in the median, and by about 0.3 e at most, in perchlorates, where our DFT code's match a calculation with all the electrons."}, "notes": ["A Bader charge is not an oxidation state: in a salt it's usually smaller, and in an alloy it also counts how the atoms share the space.", "Our own script averages the atoms' charges, and gives any maximum of the density on a bond between two like atoms of a non-metal or metalloid to those atoms.", "The remaining notes are on the crystal's structure and ground state.", "r²SCAN binds monovalent Cu in halides too weakly against divalent Cu and the metal, by 0.3 to 0.5 eV for each Cu atom in our tests against measurement. So it makes the real CuCl, CuBr and CuI unstable, and halides with less Cu too stable.", "r²SCAN+rVV10 puts Cu's and Ag's filled d levels too high, so such a compound's gap is typically 1 to 2 eV too narrow, and can close."], "structure": {"origin_choice": 2, "cell": {"a": 5.675, "b": 13.386, "c": 23.848}, "sites": [["Cs", "16g", 0.125, 0.125, 0.4483], ["Li", "8a", 0.125, 0.125, 0.125], ["Cu", "8b", 0.125, 0.125, 0.625], ["Cl", "32h", 0.122, 0.2748, 0.9281]], "relaxed_in": "r²SCAN+rVV10", "starting_structure": "a calculated one from the Alexandria database"}, "values": {"mean_charges_e": {"Cs": 0.86, "Li": 0.89, "Cu": 0.58, "Cl": -0.8}, "mean_basin_volumes_Å3": {"Cs": 37.6, "Li": 3.4, "Cu": 14.6, "Cl": 33.2}}, "ground_state": {"method": "r²SCAN+rVV10", "program": "our DFT code", "energy_above_hull_meV_per_atom": 11, "magnetic_order": "none"}, "run_times": {"this_property": ["Our DFT code, r²SCAN+rVV10 single point with Bader charges (16 atoms, 120 k-points): 22 s on 16 vCPUs (Intel Xeon)."]}}